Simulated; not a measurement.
{"film": "amorphous In–Zn oxide (In:Zn = 1:5)", "defect": "two H in an oxygen vacancy", "method": "Plane-wave PAW DFT in VASP 6.6.1, with the potentials In_d, Ga_d_GW, Zn, O and H, at 450 eV, in a periodic amorphous cell of about 72 metal atoms, made self-consistent at the one k-point (¼, ¼, ¼). Each run begins with a rough one in PBEsol, which in a charged cell gives a BRMIX warning, as it starts from neutral atoms. Every run is a single point at a structure that r²SCAN relaxed in our DFT code, in a cell that a learned potential had quenched. A defect's structure is a minimum from a search about one site. It needn't be the lowest there, nor its charge the stable one. The cell has one defect for about 100 O, and a uniform background cancels any charge. Its O are matched to the perfect film's by the least movement, which also names any vacant site, and a distance from the defect is from the nearest of that site and its H. r²SCAN and LAK are meta-GGAs, and HSE06 is a screened hybrid. A shift is a core electron's binding energy, as XPS sees it, less its element's mean in the perfect cell. An initial-state shift has no hole, and is that of the depth of r²SCAN's 1s level, for the metals too. A shift with the hole comes from the cost in total energy of taking an electron from one atom's O 1s, In 3d, Ga 2p or Zn 2p shell and out of the cell, while the valence electrons relax, without spin, and the atoms and the other core electrons are held. That cost less the 1s level's depth is set against its mean over eight O, or two atoms of that metal, drawn at random from the perfect cell, and the difference is added to the initial-state shift. A defect's cell is aligned with the perfect one on the levels of the half of the atoms that lie furthest from the defect. The atoms described are any hydroxyl's O, the nearest metal to any H on metal and, where electrons are trapped, the nearby metal or pair of metals whose spheres gain most s electrons in r²SCAN. Beside an H, those must also match the metals that hold the electrons in our DFT code. If that leaves no O or no metal, the most changed one is added, which is that within 4 Å whose 1s level the defect moves most, up or down. In, Ga and Zn count as bonded to O within 2.65, 2.35 and 2.5 Å, and to H within 2.45, 2.2 and 2.25, and H to O within 1.3.", "film's_making": "The film is modelled by 6 cubic, periodic and stoichiometric cells of 150 atoms, with no surface and no hydrogen of their own. A learned potential cooled each from a melt, at 30 K/ps from 1,900 to 700 K, at no pressure. Most compositions were cooled more slowly, but those like this one then tend to crystallise. 2 more of this film's cells were dropped for beginning to crystallise. r²SCAN relaxed the cells to zero pressure, though a cube keeps a shear stress of about 1 GPa, and aged them: it put a vacancy (neutral, and +2) or a proton at each O, or a hydride beside each metal atom, relaxed, undid that and relaxed again, and kept any form that was over 0.04 eV lower with no O–O or metal–metal bond. A wider search can still find lower ones. A sputtered or ALD film isn't made so, and its structure may differ.", "known_errors": "An initial-state shift can have the wrong sign beside a defect: in our first 450 or so defects, r²SCAN's hole added 0.4 to 1.0 eV at a hydroxyl, and took 0.3 to 1.0 eV from a metal with trapped electrons, 0.2 ± 0.1 from a hydride's metal and 0.1 ± 0.2 from an O beside a vacancy. Beside a charged defect that was alone, with no free carriers, the shifts would be roughly 0.2 eV higher for each positive charge and lower for each negative one, which can be 100% of them, and that isn't added. The few drawn atoms leave the zero of the shifts with a hole unsure by about 0.04 eV, or 8% of a shift of 0.5 eV. In five defects' cells, a cutoff of 600 eV or four k-points moved r²SCAN's shifts by at most 0.01 eV, or 2% of their mean size. Between gases, such shifts were within about 5% of those of PySCF with all electrons, though each metal had only two or three gases. No larger cell was tried, and no second code has repeated a film.", "lab_check": "Against hydroxyls' measured O 1s shifts in eight crystalline hydroxides and oxyhydroxides, r²SCAN's were 14% (0.16 eV) off on average, mostly too small, which passes our bar of 25%. LAK's and HSE06's were 12% off. In amorphous InGaZnO₄, ZnGa₂O₄ and ZnAl₂O₄, seven separations of O 1s from a metal's line, less the same in that metal's own oxide, were 92% (0.23 eV) off in r²SCAN, which misses that bar, though the sources themselves scatter by 0.1 to 0.3 eV. The shifts of metal–metal bonds in GaSe and InSe had the right sign and were 33% too small, but are too few for a test. No shift at a vacancy or a hydride was checked.", "series": "XPS shifts: pairs of H in oxygen vacancies in amorphous In–Zn oxide (In:Zn = 1:5)", "cell": {"name": "cell 2, site 143", "atoms_with_no_defect": "In12 Zn60 O78", "side_Å": 12.24, "film's_density_g/cm³": 5.92}, "charge": "+2", "hydrogen_is": "one H on metal and a hydroxyl", "metals_about_the_vacant_site_in_the_perfect_film": "InZn3", "atoms_within_4_Å_of_the_defect_or_described_below,_by_their_numbers_in_this_cell,_xyz_in_Å": "the vacant site: 0.45 0.37 -0.41; H 149: 0.00 0.00 0.00; H 150: 1.33 -2.52 2.75; O 92: 1.05 -3.21 2.11; Zn 14: -0.18 -1.37 -1.00; Zn 29: 0.84 0.31 1.77; O 115: 2.44 -1.33 3.92; In 6: -1.43 1.51 0.36; O 106: -0.16 -0.89 2.82; Zn 44: -0.76 -2.35 1.60; Zn 32: 0.50 -1.33 4.75; Zn 57: 2.36 -3.30 0.61; O 78: -0.75 2.25 -1.56; O 127: 0.35 -3.41 5.00; In 4: 0.50 -4.91 3.43; O 123: -0.14 2.05 1.90; Zn 68: 2.49 1.23 -2.18; O 116: 1.60 -2.20 -0.86; O 120: -2.68 -0.04 1.07; O 107: 2.67 0.51 1.48; In 3: 3.85 -1.07 2.31; O 146: -1.63 -2.45 -0.17; O 147: -0.73 -1.09 -2.81; Zn 37: -1.34 0.85 -2.85; Zn 43: 3.66 -2.36 5.04; Zn 50: 3.25 -1.24 -1.12; O 96: -2.08 -2.72 2.98; Zn 23: 0.69 3.58 -1.76; O 111: 4.04 -2.16 0.48; O 93: 1.69 0.55 -3.77; O 113: 2.51 -5.20 0.67; O 82: 2.62 2.99 -1.59; O 139: 4.88 -2.62 3.39; O 148: 4.04 0.54 -1.14; Zn 15: -1.63 -3.55 4.68; In 5: -3.44 -1.33 -0.64; O 84: 2.13 -5.96 4.07; O 133: -3.16 0.24 -2.06; Zn 35: -2.17 -0.69 3.09; Zn 20: 2.76 0.48 4.90; Zn 16: 0.78 -1.14 -4.10", "atoms": [{"line": "O 1s of atom 92", "is": "a hydroxyl's O", "neighbours_(and_how_many_O_each_metal_has)": "Zn at 2.00 Å (4 O), Zn at 2.07 Å (4 O), In at 2.22 Å (5 O); H at 0.983 Å", "from_the_defect_Å": 0.98, "in_the_perfect_film": "Zn at 1.92 Å (4 O), Zn at 1.96 Å (4 O), In at 2.12 Å (5 O), Zn at 2.13 Å (4 O)", "moved_from_there_Å": 0.13, "initial-state_shift_in_r²SCAN_eV": 1.39, "of_which_the_change_from_the_perfect_film_eV": 1.38, "shift_with_the_hole_eV": {"r²SCAN": 2.1, "LAK": 2.27, "HSE06": 2.15}}, {"line": "Zn 2p of atom 14", "is": "the nearest metal to an H on metal", "neighbours": "O at 1.91, 1.96 and 2.00 Å; H at 1.70 Å; nearest metal Zn at 2.84 Å", "from_the_defect_Å": 1.7, "in_the_perfect_film": "O at 1.91, 1.96, 1.97 and 2.01 Å; nearest metal Zn at 2.76 Å", "moved_from_there_Å": 0.09, "initial-state_shift_in_r²SCAN_eV": 0.73, "of_which_the_change_from_the_perfect_film_eV": 0.69, "shift_with_the_hole_eV": {"r²SCAN": 0.35, "LAK": 0.29, "HSE06": 0.39}}], "other_atoms_within_4_Å": {"columns": "the atom (and its neighbours), its distance from the defect in Å, its initial-state shift in r²SCAN, and the change in that from the perfect film, in eV", "rows": ["Zn 29 (3 O and 1 H, was 4 O) 1.98 0.48 0.75", "O 115 (InZn3) 2.01 0.02 -0.17", "In 6 (4 O and 1 H, was 5 O) 2.11 0.32 0.19", "O 106 (Zn4) 2.21 -0.31 0.09", "Zn 44 (4 O) 2.38 0.54 0.24", "Zn 32 (5 O, was 4 O) 2.46 0.12 0.20", "Zn 57 (4 O) 2.50 0.59 0.27", "O 78 (InZn3) 2.51 0.35 0.28", "O 127 (InZn3) 2.61 0.02 0.04", "In 4 (5 O) 2.62 -0.28 0.29", "O 123 (InZn3) 2.80 0.10 0.21", "Zn 68 (3 O, was 4 O) 2.83 1.25 0.70", "O 116 (Zn4) 2.84 0.57 0.20", "O 120 (In3Zn) 2.89 0.02 0.03", "O 107 (InZn2, was InZn3) 2.92 0.04 0.13", "In 3 (5 O) 2.94 -0.06 0.10", "O 146 (InZn3) 2.95 0.54 0.04", "O 147 (Zn4) 3.04 0.06 0.32", "Zn 37 (4 O) 3.06 0.25 0.10", "Zn 43 (4 O) 3.28 0.26 -0.11", "Zn 50 (4 O) 3.30 0.68 0.08", "O 96 (Zn4) 3.42 -0.16 0.02", "Zn 23 (4 O) 3.49 -0.18 0.10", "O 111 (InZn3) 3.55 0.61 0.06", "O 93 (Zn4) 3.58 0.75 0.37", "O 113 (Zn4) 3.59 0.24 0.07", "O 82 (Zn4) 3.60 0.15 0.14", "O 139 (InZn3) 3.61 0.13 0.00", "O 148 (InZn3) 3.67 0.63 0.39", "Zn 15 (4 O) 3.68 -0.17 -0.02", "In 5 (5 O) 3.74 0.60 0.01", "O 84 (In2Zn2) 3.77 0.01 0.04", "O 133 (InZn3) 3.78 0.44 0.08", "Zn 35 (5 O) 3.84 -0.31 0.10", "Zn 20 (4 O) 3.96 0.10 0.22", "Zn 16 (4 O) 4.00 -0.04 0.05"]}, "initial-state_shifts_in_r²SCAN_of_the_cell's_76_O_other_than_a_hydroxyl's": {"mean_change_from_the_perfect_film_of_the_19_within_4_Å_eV": 0.12, "greatest_eV": {"here": 0.76, "at_the_same_sites_in_the_perfect_film": 0.79}, "number_over_+0.8_eV": {"here": 0, "at_the_same_sites_in_the_perfect_film": 0}}, "rough_addition_to_the_shifts_beside_the_defect_if_it_were_alone,_with_no_background_or_free_carriers,_as_a_point_charge_in_the_film's_calculated_static_permittivity_eV": 0.46, "mean_seconds_for_one_hole_on_16_vCPUs,_with_the_last_two_starting_from_r²SCAN's_orbitals": {"the start in PBEsol": 167, "r²SCAN": 254, "LAK": 392, "HSE06": 1735}, "run_times": ["r²SCAN ground state, with core levels and field gradients, in VASP, 2 runs (150 to 151 atoms): 463 to 478 s each on 16 vCPUs (Intel Xeon).", "single points with a core hole in r²SCAN, then LAK, then HSE06, in VASP, 2 runs (151 atoms): 2,362 to 2,739 s each on 16 vCPUs (Intel Xeon).", "LAK ground state, with core levels and field gradients, in VASP (151 atoms): 786 s on 16 vCPUs (AMD EPYC).", "HSE06 ground state, with core levels and field gradients, in VASP (151 atoms): 2,438 s on 16 vCPUs (AMD EPYC)."]}